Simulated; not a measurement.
{"formula": "YFe2Co2B", "space_group": "Cmm2", "property": "electric field gradients and quadrupole couplings", "method": {"name": "r²SCAN", "program": "dft", "known_error": "In our tests on 74 crystals, none a known magnet or with a U, 83 quadrupole couplings lay typically 10% from the measured ones, but small ones can be far off, and in four salts with nearly degenerate d orbitals Fe's Mössbauer splittings were mostly 1.6 to 3 times too large."}, "notes": ["The gradients are for atoms at rest. Vzz is the tensor's principal value of largest size. A coupling is the size of eQVzz/h, for the isotope's tabulated quadrupole moment Q (Stone, IAEA, INDC(NDS)-0833, 2021). A site's number counts its element's sites in the structure's order.", "The gradients are those of the magnetic state, whose order, uneven filling of the orbitals or slight distortion can give a site a gradient or an asymmetry that the structure's symmetry forbids. Where it makes a site's atoms differ, the largest is given. An NQR line leaves out the hyperfine field of that order, which would split it.", "The remaining notes are on the crystal's structure and ground state.", "r²SCAN puts the magnetic metals Cr, Fe and Co too low in energy beside many of their compounds, so one that has been made can seem unstable, most of all where that element is among its competing phases.", "r²SCAN can give a metal moments that are too large, or that the real one lacks, and can choose the wrong order."], "caution": "Some of these results are doubtful; see the notes after them.", "values": {"sites": {"Y1": {"Vzz_1e21_V_per_m2": 6.88, "asymmetry": 0.19}, "Y2": {"Vzz_1e21_V_per_m2": 9.07, "asymmetry": 0.1}, "Fe1": {"Vzz_1e21_V_per_m2": 6.09, "asymmetry": 0.69}, "Fe2": {"Vzz_1e21_V_per_m2": -6.54, "asymmetry": 0.02}, "Co1": {"Vzz_1e21_V_per_m2": 4.37, "asymmetry": 0.11, "isotope": "59Co", "quadrupole_coupling_size_MHz": 44.4, "highest_NQR_line_MHz": 9.51}, "Co2": {"Vzz_1e21_V_per_m2": -4.93, "asymmetry": 0.94, "isotope": "59Co", "quadrupole_coupling_size_MHz": 50.1, "highest_NQR_line_MHz": 9.72}, "Co3": {"Vzz_1e21_V_per_m2": 3.55, "asymmetry": 0.14, "isotope": "59Co", "quadrupole_coupling_size_MHz": 36.0, "highest_NQR_line_MHz": 7.7}, "B": {"Vzz_1e21_V_per_m2": -0.26, "asymmetry": 0.08, "Vzz_axis": "at 38° to its shortest bond (to Co)", "isotope": "11B", "quadrupole_coupling_size_MHz": 0.257, "highest_NQR_line_MHz": 0.129}}}, "structure": {"cell": {"a": 5.114, "b": 8.755, "c": 6.883}, "sites": [["Y", "2a", 0, 0, 0], ["Y", "2a", 0, 0, 0.4961], ["Fe", "4c", 0.25, 0.25, 0.7154], ["Fe", "4e", 0, 0.3343, 0.0079], ["Co", "2b", 0, 0.5, 0.2893], ["Co", "2b", 0, 0.5, 0.716], ["Co", "4c", 0.25, 0.25, 0.2901], ["B", "4e", 0, 0.3334, 0.4988]], "relaxed_in": "r²SCAN", "starting_structure": "a calculated one, made by putting other elements into a structure from the Materials Project or the Crystallography Open Database and relaxing it with the learned potential PET-OMat"}, "ground_state": {"method": "r²SCAN", "program": "dft", "energy_above_hull_meV_per_atom": 90, "magnetic_order": "antiferromagnetic"}, "notes_on_the_results": {"notes": ["Among the atoms of B, Vzz lies along 2 different directions.", "By Löwdin's projections, B's p orbital along the axis of Vzz holds 1.01 electrons, and the two across it 0.96 each on average. These counts move charge from anions to cations, so they compare only between sites with like neighbours, and to about 0.03 electron. In our tests an imbalance of under 0.2 electron followed the gradient poorly.", "At Y1, Y2, Fe1, Fe2, Co1, Co2 and Co3, a coarser mesh of k-points may change the gradient by up to a quarter, or by 0.04 × 10²¹ V/m² where it is small.", "Where the asymmetry is near 1, Vzz's sign and axis say little."]}, "run_times": {"this_property": ["r²SCAN single point with electric field gradients, 2 runs (24 atoms, spin-polarised): 1.9 min (300 k-points) and 3.3 min (672 k-points) on 16 vCPUs (AMD EPYC).", "r²SCAN single point (24 atoms, 300 k-points, spin-polarised): 2.9 min on 16 vCPUs (AMD EPYC).", "Together these used 2.2 vCPU-hours."]}}